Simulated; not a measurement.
{"material": "amorphous SiO₂/largely crystalline HfO₂ with an oxide layer of 75% Sc and 25% Al", "family": "dipole layers between amorphous silica and largely crystalline hafnia", "design": {"dopant": "Sc", "codopant": "Al", "share": 25}, "added_cations_1e14_per_cm2": {"Al": 1.81, "Sc": 5.44}, "method": "Learned potentials made this structure. NEP89 quenched the two films, and PET-MAD relaxed them, and then, with every mass set to 25 u, melted the middle of the stack at 5000 K, held it at 3200 K for 4.5 ps, cooled it to 1400 K in 9 ps and then to 100 K, and relaxed it. r²SCAN at 500 eV (PAW, Γ point, dipole correction) then relaxed it for up to 12 steps, towards 0.12 eV/Å. Atoms tagged 0 stayed where the potentials put them, and those tagged 2 moved as one body. The undoped stacks' and crystalline oxides' values were calculated beforehand in the DFT code, with the same PAW files. A threshold shift is the vacuum step of a blank, which is the same stack with a layer of HfO₂, less this stack's.", "check_against_measurements": "This method missed its check: for six elements, differences between mean shifts were 0.32 V off, where 0.25 was allowed and predicting no change gives 0.44. That supports a large change's direction, and not its size. The other quantities are unchecked. Measured with Al alone, in other stacks: +40 mV for each 10¹⁴/cm² (Suarez-Segovia et al., IEEE Electron Device Letters), and +0.12 V for 0.56 nm of its oxide (Zheng et al., IEEE Transactions on Electron Devices, 2022). Measured with Sc alone, in other stacks: −0.05 V for a whole film of its oxide, with fixed charge taken out (Adachi et al., ECS Transactions 11(4), 157, 2007).", "limits": "There is no silicon channel, gate metal or fixed charge, and the layer was put at the interface by hand. The potentials have no explicit long-range electrostatics. PET-MAD's energies favour large dipoles more than r²SCAN's do, so it probably exaggerates differences between layers. The slab's free faces can set its gap. The melt's height is fixed by an assumed volume for each oxide, which the added thickness mostly repeats.", "note": "This is one small glass. Its step scatters from glass to glass by 0.6 to 1.2 V, depending on the layer, so only the mean of many is a prediction. A state's shares are as the DFT code divides it among the atoms, and another division would give other shares.", "zero_of_the_shifts": "The blank only adds HfO₂ to HfO₂, which should shift nothing, yet its vacuum step lies 0.26 ± 0.05 V from that of the stack with no layer, for an unknown cause. So the zero of these shifts is unsure by about that much, and those from the blank were mostly more negative than the measured ones. This layer's mean shift is negative from the blank and positive from the stack with no layer, so the calculation doesn't show which way it moves a threshold.", "threshold_shift_of_all_cells_V": {"mean": -0.063, "standard_error": 0.067, "cells": 127, "mean_from_the_stack_with_no_layer": 0.198}, "r2SCAN": {"vacuum_step_hafnia_less_silica_eV": -1.502, "slab_gap_eV": 4.426, "highest_filled_state_shares": {"O": 0.95, "Si": 0.0, "Hf": 0.04, "Sc": 0.02, "Al": 0.0}, "lowest_empty_state_shares": {"O": 0.34, "Si": 0.01, "Hf": 0.26, "Sc": 0.39, "Al": 0.0}, "threshold_shift_V": 0.132, "largest_force_left_eV_per_angstrom": 0.094, "dopants": {"Al": {"effective_coordination_number": 3.86, "oxygen_bond_angstrom": 1.76, "share_of_its_oxygens_on_Si": 0.57, "share_of_its_oxygens_on_Hf": 0.43}, "Sc": {"effective_coordination_number": 4.13, "oxygen_bond_angstrom": 2.029, "share_of_its_oxygens_on_Si": 0.44, "share_of_its_oxygens_on_Hf": 0.5}}, "Si_O_Si_bridges": 42, "oxygens_on_one_Si": 12, "O_O_bonds": 0}, "structure_from_the_learned_potentials": {"cell_angstrom": [10.5, 10.5, 28.0], "elements": "O O Si O O O O Si Si O O Si O O O Si O O Si Si Si O O Si O O O Si O O Si Si O O O O O Si Si O O O Si Si O O Si O O Si O O O O O O O O O Si O Si Si O O O O Si Si O O Si Hf O O O Hf Hf O O O Hf O Hf O Hf Hf O O Hf Hf O O O O Hf O O O O Hf Hf O Hf Hf O O O O O O O O O Hf Hf Hf Hf O O O O O Hf O O Hf O O O O Hf O O O Hf Hf O O O Hf O O O O Sc O Sc O Sc Al O Sc Sc O Sc O O O Al O O O O", "tags": "10001011101011000110110111110011001110110101000100010101111001010000100011221212111121222222212221121212211211221112122212211111111212221122122111111111111111111111", "positions_angstrom": [[9.845, 2.545, 10.364], [0.514, 7.755, 7.812], [7.578, 5.099, 5.85], [5.448, 2.96, 7.204], [10.436, 0.065, 11.054], [6.96, 9.418, 5.633], [7.971, 0.336, 10.512], [4.136, 6.081, 13.184], [2.621, 0.561, 9.248], [1.35, 4.02, 5.266], [2.028, 9.697, 13.329], [0.034, 3.964, 6.25], [1.276, 1.415, 9.189], [4.294, 9.039, 12.234], [3.249, 5.728, 5.496], [6.077, 6.374, 8.104], [7.47, 6.648, 5.276], [9.736, 6.147, 9.515], [10.299, 1.092, 9.811], [3.808, 7.034, 6.26], [5.497, 3.262, 10.584], [3.333, 2.063, 14.566], [5.039, 7.69, 5.431], [6.371, 0.424, 14.497], [0.38, 6.69, 11.792], [9.289, 2.184, 12.971], [6.339, 2.163, 9.805], [6.556, 5.9, 11.174], [6.71, 7.757, 7.537], [0.316, 5.029, 7.442], [6.694, 0.614, 9.583], [2.782, 9.528, 11.878], [4.504, 6.445, 7.634], [2.979, 3.756, 7.337], [4.514, 2.764, 11.719], [2.885, 0.282, 10.85], [8.062, 6.59, 11.668], [4.164, 3.02, 8.161], [9.571, 5.975, 11.114], [7.974, 0.161, 14.265], [4.05, 3.232, 5.013], [1.792, 6.143, 9.546], [5.555, 2.891, 5.598], [10.09, 3.067, 11.86], [9.461, 0.794, 8.444], [3.743, 1.508, 8.57], [9.966, 0.881, 6.914], [5.559, 10.196, 10.338], [0.534, 10.145, 6.602], [2.902, 4.169, 5.746], [2.411, 9.718, 8.341], [6.219, 6.452, 9.712], [6.595, 4.036, 5.086], [6.63, 4.31, 11.124], [0.008, 2.388, 6.638], [7.004, 8.964, 12.257], [7.066, 7.218, 14.601], [5.516, 6.311, 12.316], [2.123, 8.351, 10.99], [0.559, 6.25, 8.452], [9.084, 4.483, 5.684], [5.67, 9.812, 11.906], [1.488, 8.949, 7.256], [4.547, 3.953, 9.435], [8.576, 0.774, 6.104], [6.12, 1.372, 5.423], [6.996, 5.216, 7.385], [7.029, 0.372, 6.359], [1.864, 6.779, 11.048], [2.605, 8.134, 6.37], [6.599, 0.377, 7.983], [6.583, 7.89, 5.912], [4.572, 3.462, 15.594], [2.768, 9.116, 19.309], [6.438, 5.578, 22.979], [1.518, 0.33, 21.173], [4.005, 3.981, 18.817], [2.63, 9.076, 21.455], [1.172, 6.446, 15.09], [9.295, 3.828, 20.974], [7.801, 4.043, 17.46], [1.607, 5.683, 16.844], [6.05, 1.786, 15.34], [9.393, 3.776, 18.71], [3.995, 2.08, 22.943], [1.646, 8.843, 17.601], [0.043, 0.326, 22.56], [4.048, 0.33, 20.979], [9.244, 2.079, 22.934], [2.632, 2.079, 21.464], [7.879, 5.577, 21.451], [9.242, 5.582, 22.93], [6.439, 9.072, 22.979], [0.548, 1.521, 15.146], [1.186, 2.078, 22.987], [5.294, 0.324, 22.564], [4.046, 3.826, 20.98], [0.528, 7.052, 17.901], [0.052, 9.351, 18.723], [6.765, 3.825, 21.172], [4.302, 7.132, 18.757], [5.293, 7.324, 22.557], [5.33, 5.476, 18.876], [5.293, 3.825, 22.565], [7.881, 2.076, 21.457], [8.695, 5.618, 19.353], [2.751, 5.56, 19.266], [1.516, 3.827, 21.174], [0.139, 4.395, 17.277], [5.285, 8.905, 19.076], [9.293, 7.326, 20.968], [6.766, 0.326, 21.17], [2.942, 7.33, 17.234], [2.883, 10.474, 17.058], [7.057, 2.087, 17.253], [0.041, 3.827, 22.562], [6.729, 9.102, 17.703], [2.629, 5.579, 21.457], [1.185, 5.58, 22.981], [9.297, 0.331, 20.972], [8.155, 7.466, 17.239], [4.044, 7.325, 20.973], [6.438, 2.074, 22.983], [4.033, 0.24, 18.794], [5.239, 2.996, 17.488], [7.958, 2.063, 19.2], [9.428, 0.476, 18.954], [3.256, 2.052, 19.297], [3.884, 4.598, 13.834], [5.949, 4.83, 15.493], [5.819, 9.614, 15.338], [0.04, 7.327, 22.554], [8.024, 9.066, 19.344], [1.512, 7.328, 21.162], [3.996, 9.075, 22.929], [7.879, 9.076, 21.449], [7.581, 5.678, 16.145], [5.833, 0.494, 17.897], [6.763, 7.326, 21.162], [1.187, 9.074, 22.979], [9.341, 7.452, 18.849], [9.245, 9.078, 22.925], [3.994, 5.58, 22.935], [4.144, 7.204, 14.319], [0.023, 2.027, 18.758], [2.997, 3.039, 12.846], [8.306, 0.064, 17.235], [9.784, 3.232, 14.835], [9.433, 4.548, 11.779], [0.746, 8.09, 14.124], [7.899, 7.793, 13.194], [5.584, 7.536, 16.94], [2.173, 0.494, 15.145], [9.486, 0.316, 15.573], [8.688, 2.162, 15.977], [8.838, 0.06, 12.225], [8.916, 4.99, 14.951], [5.741, 0.542, 12.994], [1.103, 3.245, 12.399], [5.493, 7.848, 15.206], [0.707, 9.373, 15.749], [9.456, 8.575, 13.371], [2.934, 6.107, 12.049], [3.16, 4.302, 16.833]]}, "structure_after_r2SCAN": {"cell_angstrom": [10.5, 10.5, 28.0], "elements": "O O Si O O O O Si Si O O Si O O O Si O O Si Si Si O O Si O O O Si O O Si Si O O O O O Si Si O O O Si Si O O Si O O Si O O O O O O O O O Si O Si Si O O O O Si Si O O Si Hf O O O Hf Hf O O O Hf O Hf O Hf Hf O O Hf Hf O O O O Hf O O O O Hf Hf O Hf Hf O O O O O O O O O Hf Hf Hf Hf O O O O O Hf O O Hf O O O O Hf O O O Hf Hf O O O Hf O O O O Sc O Sc O Sc Al O Sc Sc O Sc O O O Al O O O O", "tags": "10001011101011000110110111110011001110110101000100010101111001010000100011221212111121222222212221121212211211221112122212211111111212221122122111111111111111111111", "positions_angstrom": [[9.814, 2.563, 10.312], [0.514, 7.755, 7.812], [7.578, 5.099, 5.85], [5.448, 2.96, 7.204], [10.489, 0.092, 10.986], [6.96, 9.418, 5.633], [7.952, 0.292, 10.476], [4.093, 6.046, 13.069], [2.607, 0.579, 9.215], [1.35, 4.02, 5.266], [2.021, 9.676, 13.214], [0.034, 3.964, 6.25], [1.286, 1.467, 9.129], [4.205, 8.88, 11.987], [3.249, 5.728, 5.496], [6.077, 6.374, 8.104], [7.47, 6.648, 5.276], [9.749, 6.114, 9.516], [10.324, 1.132, 9.768], [3.808, 7.034, 6.26], [5.594, 3.265, 10.537], [3.326, 2.021, 14.354], [5.039, 7.69, 5.431], [6.283, 0.361, 14.343], [0.381, 6.64, 11.779], [9.327, 2.059, 12.905], [6.403, 2.168, 9.734], [6.581, 5.879, 11.133], [6.71, 7.757, 7.537], [0.316, 5.029, 7.442], [6.689, 0.606, 9.562], [2.721, 9.5, 11.753], [4.504, 6.445, 7.634], [2.979, 3.756, 7.337], [4.694, 2.767, 11.731], [2.86, 0.318, 10.82], [8.076, 6.566, 11.624], [4.164, 3.02, 8.161], [9.57, 5.918, 11.11], [7.867, 0.126, 14.081], [4.05, 3.232, 5.013], [1.806, 6.125, 9.498], [5.555, 2.891, 5.598], [10.073, 3.017, 11.836], [9.461, 0.794, 8.444], [3.743, 1.508, 8.57], [9.966, 0.881, 6.914], [5.507, 10.213, 10.25], [0.534, 10.145, 6.602], [2.902, 4.169, 5.746], [2.411, 9.718, 8.341], [6.202, 6.478, 9.703], [6.595, 4.036, 5.086], [6.758, 4.308, 10.996], [0.008, 2.388, 6.638], [6.896, 8.863, 12.11], [7.022, 7.242, 14.436], [5.515, 6.183, 12.274], [1.948, 8.385, 10.876], [0.559, 6.25, 8.452], [9.084, 4.483, 5.684], [5.574, 9.704, 11.775], [1.488, 8.949, 7.256], [4.565, 3.938, 9.439], [8.576, 0.774, 6.104], [6.12, 1.372, 5.423], [6.996, 5.216, 7.385], [7.029, 0.372, 6.359], [1.828, 6.796, 10.975], [2.605, 8.134, 6.37], [6.599, 0.377, 7.983], [6.583, 7.89, 5.912], [4.542, 3.433, 15.349], [2.745, 9.088, 19.035], [6.401, 5.565, 22.689], [1.482, 0.317, 20.883], [3.95, 3.956, 18.539], [2.593, 9.064, 21.165], [1.158, 6.408, 14.854], [9.259, 3.816, 20.684], [7.729, 4.058, 17.243], [1.616, 5.682, 16.598], [6.012, 1.751, 15.143], [9.353, 3.75, 18.422], [3.959, 2.067, 22.653], [1.623, 8.827, 17.338], [0.007, 0.314, 22.27], [4.012, 0.318, 20.689], [9.208, 2.067, 22.644], [2.596, 2.067, 21.174], [7.843, 5.565, 21.161], [9.206, 5.57, 22.64], [6.403, 9.06, 22.689], [0.568, 1.587, 15.054], [1.15, 2.065, 22.697], [5.258, 0.312, 22.274], [4.01, 3.814, 20.69], [0.512, 7.028, 17.625], [0.041, 9.334, 18.469], [6.729, 3.813, 20.882], [4.277, 7.114, 18.491], [5.256, 7.312, 22.267], [5.279, 5.447, 18.651], [5.257, 3.813, 22.275], [7.845, 2.064, 21.167], [8.75, 5.604, 19.042], [2.689, 5.548, 18.964], [1.48, 3.815, 20.884], [0.113, 4.306, 16.87], [5.251, 8.895, 18.788], [9.257, 7.314, 20.678], [6.729, 0.314, 20.88], [2.935, 7.329, 16.945], [2.882, 10.441, 16.805], [7.011, 2.089, 17.021], [0.004, 3.815, 22.272], [6.709, 9.095, 17.435], [2.593, 5.567, 21.167], [1.149, 5.568, 22.691], [9.261, 0.319, 20.682], [8.149, 7.488, 16.985], [4.007, 7.312, 20.683], [6.402, 2.061, 22.693], [4.01, 0.225, 18.527], [5.202, 2.988, 17.252], [7.96, 2.068, 18.932], [9.418, 0.461, 18.67], [3.201, 2.032, 19.021], [3.751, 4.57, 13.679], [5.906, 4.799, 15.211], [5.776, 9.576, 15.256], [0.004, 7.314, 22.264], [8.005, 9.077, 19.068], [1.476, 7.315, 20.872], [3.959, 9.063, 22.64], [7.843, 9.064, 21.159], [7.483, 5.695, 15.943], [5.832, 0.506, 17.712], [6.727, 7.314, 20.872], [1.151, 9.062, 22.689], [9.335, 7.464, 18.568], [9.208, 9.066, 22.635], [3.958, 5.568, 22.645], [4.083, 7.189, 14.185], [0.005, 2.02, 18.502], [3.011, 2.96, 12.637], [8.284, 0.061, 16.96], [9.926, 3.421, 14.972], [9.432, 4.511, 11.814], [0.708, 8.087, 13.943], [7.882, 7.814, 13.061], [5.607, 7.423, 16.74], [2.144, 0.5, 14.956], [9.452, 0.416, 15.306], [8.691, 2.217, 15.825], [8.873, 0.076, 12.133], [8.855, 5.059, 14.776], [5.536, 0.384, 12.908], [1.114, 3.196, 12.277], [5.447, 7.816, 15.035], [0.656, 9.389, 15.536], [9.428, 8.619, 13.208], [2.95, 6.162, 11.908], [3.127, 4.274, 16.578]]}, "run_times": ["melt and quench of 2 cells with the learned potential PET-MAD, 64 runs (164 atoms): 2,057 to 5,938 s each on 4 vCPUs (AMD EPYC, Intel Xeon).", "r²SCAN relaxation, 128 runs (164 atoms): 103 to 852 s each on 16 vCPUs (AMD EPYC, Intel Xeon).", "HSE06 single point, 4 runs (164 atoms): 403 to 654 s each on 16 vCPUs (AMD EPYC)."]}